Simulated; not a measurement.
{"formula": "MnI2", "space_group": "P-3m1", "property": "lattice thermal conductivity", "of": {"temperature_K": 300}, "method": {"name": "the phonons' Boltzmann equation with three-phonon, four-phonon and isotope scattering but none by spins, and wave-like tunnelling between branches, on forces from r²SCAN+U+rVV10", "program": "The DFT code, phono3py 4.13 and FourPhonon 1.3, with our own scripts for the force constants", "known_error": "In our test of r²SCAN+rVV10 near 300 K on 14 crystals of layers or chains, and none of molecules, it was typically a factor of 1.4 from the measured value, and mostly too high. None of those was a metal or a magnet, or held hydrogen."}, "notes": ["The conductivity is a mean over directions, for the perfect lattice as it is at 0 K, whether or not that survives to this temperature.", "The force constants were fitted to the forces in 92 randomly displaced supercells, with Born charges found by perturbation theory with PBEsol+U, on the crystal as relaxed in that, with a U of 3.9 eV on Mn.", "Across weak bonds the value is the least sure: in three layered crystals, other random supercells moved it by 11 to 24%, and the ratio of the best direction to the worst by up to 37%.", "The forces are those of the antiferromagnetic state that was calculated, at 0 K. Heat that the spins carry is left out, and so is their scattering of phonons. That scattering would lower the lattice's part, above all where the spins are disordered. In our test at 300 K, MnF₂, MnO and MnTe, and NiO and Fe₂O₃ with a U, came out at 0.7 to 1.4 times their measured conductivities, but Cr₂O₃ at 3.4 times.", "The strongest bonds set the cubic forces' share, which says little of a loosely held atom.", "The carriers' medians are weighted by the heat that each mode carries, and that of the free path needn't be the product of the other two. These medians follow whichever modes still carry the heat, so more scattering can raise them.", "The carriers' speed along a direction is only its part that way, and the figures that name no direction are of the mean.", "Branches are counted from the lowest at each wavevector.", "The phonons' mesh has 5,733 wavevectors, and a listed mode's share of the heat is that of all its equivalent wavevectors together. The modes nearest Γ also stand for the longer waves that the mesh misses, so their shares, and those of the lowest frequencies, depend on the mesh.", "Tunnelling between branches is in the conductivity, and is left out of the shares of the heat and of the medians.", "The heat capacity and the diffusivity too are the vibrations' alone.", "Wavevectors q are in the reciprocal axes of the conventional cell.", "The values leave out spin–orbit coupling.", "The remaining notes are on the crystal's structure and ground state.", "In our tests on five chlorides and bromides, the gap in r²SCAN with a U was up to 1.5 eV too narrow.", "With spin–orbit coupling a gap in r²SCAN+U+rVV10 is usually too narrow, so it needn't be nearer the real one than the gap without.", "r²SCAN+U+rVV10 can choose the wrong magnetic order, or give one to a crystal that really has none."], "caution": "Some of these results are doubtful; see the notes after them.", "structure": {"cell": {"a": 4.144, "c": 6.843}, "sites": [["Mn", "1a", 0, 0, 0], ["I", "2d", "1/3", "2/3", 0.2438]], "relaxed_in": "r²SCAN+U+rVV10 (U = 1.7 eV on Mn)", "starting_structure": "a calculated one from the Materials Project"}, "values": {"conductivity_W_per_m_K": 1.9, "conductivity_by_axis_W_per_m_K": {"a": 2.6, "b": 2.6, "c": 0.58}, "isotopically_pure_conductivity_W_per_m_K": 1.9, "conductivity_in_100_nm_grains_W_per_m_K": 1.5, "conductivity_by_axis_within_one_100_nm_grain_W_per_m_K": {"a": 2.1, "b": 2.1, "c": 0.39}, "frequency_below_which_heat_is_carried_in_100_nm_grains_cm-1": {"50%": 46, "90%": 84}, "percent_of_heat_by_the_lowest_three_branches_in_100_nm_grains": 84, "lattice_thermal_diffusivity_mm2_per_s": 1.6, "isochoric_heat_capacity_MJ_per_m3_K": 1.2, "heat_carriers": {"median_free_path_nm": 12, "median_speed_km_per_s": 1.6, "median_lifetime_ps": 6.2, "percent_of_heat_capacity_that_carries_half_the_heat": 4.3}, "heat_carriers_along_the_best_direction": {"median_speed_km_per_s": 1.3, "median_lifetime_ps": 5.9, "percent_of_heat_capacity_that_carries_half_the_heat": 3.1}, "heat_carriers_along_the_worst_direction": {"median_speed_km_per_s": 1.1, "median_lifetime_ps": 24, "percent_of_heat_capacity_that_carries_half_the_heat": 0.25}, "frequency_below_which_heat_is_carried_cm-1": {"50%": 39, "90%": 79}, "percent_of_heat_by_frequency_cm-1": {"0 to 20": 22, "20 to 40": 29, "40 to 60": 23, "60 to 80": 16, "80 to 100": 4, "100 to 120": 0, "120 to 140": 1, "over 140": 4}, "percent_of_heat_by_branch": {"1": 23, "2": 32, "3": 32, "4": 4, "5": 4, "6": 0, "7 to 9": 5}, "modes_that_carry_the_most_heat": [{"branch": 3, "at": "q = (1/21, 0, 0)", "equivalent_wavevectors": 6, "frequency_cm-1": 14, "speed_km_per_s": 3.1, "lifetime_ps": 59, "percent_of_heat": 2.7}, {"branch": 3, "at": "q = (1/21, 0, 1/13)", "equivalent_wavevectors": 6, "frequency_cm-1": 15, "speed_km_per_s": 2.9, "lifetime_ps": 66, "percent_of_heat": 2.1}, {"branch": 2, "at": "q = (1/21, 0, 0)", "equivalent_wavevectors": 6, "frequency_cm-1": 8, "speed_km_per_s": 1.8, "lifetime_ps": 100, "percent_of_heat": 1.5}, {"branch": 3, "at": "q = (1/21, 1/21, 1/13)", "equivalent_wavevectors": 12, "frequency_cm-1": 25, "speed_km_per_s": 2.9, "lifetime_ps": 24, "percent_of_heat": 1.3}, {"branch": 3, "at": "q = (0, 0, 1/13)", "equivalent_wavevectors": 2, "frequency_cm-1": 8, "speed_km_per_s": 2.1, "lifetime_ps": 210, "percent_of_heat": 1.2}, {"branch": 2, "at": "q = (0, 1/21, 1/13)", "equivalent_wavevectors": 6, "frequency_cm-1": 9, "speed_km_per_s": 1.6, "lifetime_ps": 110, "percent_of_heat": 1.1}, {"branch": 1, "at": "q = (0, 1/21, 1/13)", "equivalent_wavevectors": 6, "frequency_cm-1": 8, "speed_km_per_s": 1.6, "lifetime_ps": 110, "percent_of_heat": 1.0}, {"branch": 3, "at": "q = (0, 1/21, 1/13)", "equivalent_wavevectors": 6, "frequency_cm-1": 15, "speed_km_per_s": 3.0, "lifetime_ps": 27, "percent_of_heat": 0.9}], "heat_capacity_weighted_anharmonic_linewidth_percent_of_frequency": 3.9, "cubic_forces_at_classical_thermal_displacements_percent_of_harmonic": 23, "four_phonon_percent_of_heat_carrying_phonons_scattering": 9, "tunnelling_percent_of_conductivity": 3}, "ground_state": {"method": "r²SCAN+U+rVV10", "program": "dft", "energy_above_hull_meV_per_atom": 0, "magnetic_order": "antiferromagnetic"}, "notes_on_the_results": {"notes": ["The conductivity would be 11% higher without four-phonon scattering, and 4% lower in the relaxation-time approximation.", "Our own correction for the longest sound waves, which phono3py's mesh samples poorly, gives 5% of the conductivity.", "The grains' walls are taken to scatter every phonon. The conductivity in grains includes 0.06 W/(m K) of tunnelling, which was calculated again with the walls' scattering added to the modes' widths. The values by axis within one grain include tunnelling.", "Tunnelling isn't calculated again for the mean values without four-phonon scattering and with one isotope of each element, but is held at 0.06 W/(m K).", "By the fitted force constants, the lowest optical mode at Γ is 66 cm⁻¹, moving the atoms mostly perpendicular to c, with 100% of its kinetic energy on I; and the lowest mode of the waves that double the cell, at A, is 18 cm⁻¹, moving the atoms mostly perpendicular to c, with 81% of its kinetic energy on I and 19% on Mn. Under 40 cm⁻¹ the fit can be off by tens of cm⁻¹, and can hide a weak instability. A mode can be low because its atoms are heavy, so these shares needn't show which atom is held most loosely.", "A separate calculation of its harmonic spectrum, by frozen waves, found no imaginary mode at its own wavevectors."]}, "run_times": {"this_property": ["Drawing of randomly displaced supercells: 1 s on 4 vCPUs (AMD EPYC).", "r²SCAN+U+rVV10 single point, 58 runs (spin-polarised): from 6 s (30 atoms, 3 k-points) to 21 s (30 atoms, 10 k-points) on 16 vCPUs (AMD EPYC), summing to 11 min.", "r²SCAN+U+rVV10 single point, 38 runs (spin-polarised): from 15 s (18 atoms, 4 k-points) to 28 s (24 atoms, 4 k-points) on 4 vCPUs (AMD EPYC), summing to 14 min.", "PBEsol+U single point (6 atoms, 72 k-points, spin-polarised): 8 s on 4 vCPUs (AMD EPYC).", "PBEsol+U relaxation, 2 runs (6 atoms, spin-polarised): 11 s (72 k-points, 7 steps) and 12 s (225 k-points, 4 steps) on 4 vCPUs (AMD EPYC).", "PBEsol+U single point with band energies, 2 runs (6 atoms, 225 k-points, spin-polarised): 8 s (bands at 21 k-points) and 14 s (bands at 60 k-points) on 4 vCPUs (AMD EPYC).", "PBEsol+U DFPT permittivity and Born charges with their ground state (6 atoms, 98 k-points, further k-points of its own for the field's response, spin-polarised): 20 s on 16 vCPUs (AMD EPYC).", "phono3py and FourPhonon, phonon Boltzmann transport with three-phonon scattering and randomly sampled four-phonon processes, after a fit of force constants to given forces (3 atoms, 5,733 three-phonon q-points): 6.9 min on 16 vCPUs (AMD EPYC).", "Together these used 5.8 vCPU-hours."]}}